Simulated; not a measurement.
{"formula": "Ga2Ti2O7", "space_group": "P2_1/c", "property": "Seebeck coefficient against doping and temperature", "of": {"carriers": "holes"}, "method": {"name": "Boltzmann equation at a constant relaxation time, on r²SCAN's bands with spin–orbit coupling", "program": "The DFT code and BoltzTraP2 26.3.1", "known_error": "In our only tests with gaps over 1 eV in r²SCAN, on three oxides and TiCoSb, whose gaps reach 2.2 eV, it fell short of all 14 measured coefficients, typically by a third. Our checks add no k-points between the lines that a note describes, so a value can occasionally be off by several times what they show, above all where many bands cross near an edge, as in a supercell."}, "notes": ["Each mass is that of one parabolic band with as many holes and the same conductivity or Seebeck coefficient.", "The values without an axis are for grains of all orientations side by side. In so low a symmetry the axes are the conductivity's principal ones, which are found anew at each doping and temperature.", "While one sign of carrier conducts, the coefficient depends on how the relaxation time changes with energy, and not on its length. The second set of values has scattering in proportion to the density of states, which in doped crystals missed measurements by more, nearly always falling short, and sometimes had the wrong sign.", "Doping only moves the Fermi level in the static crystal's bands, which is crude at 10²¹ per cm³. Phonon drag and polarons are left out, and whether the crystal can be so doped or so heated isn't calculated.", "The remaining notes are on the crystal's structure and ground state.", "In a wide-gap oxide of Ti, V, Nb, Ta, Mo or W, the gap in r²SCAN is typically 0 to 15% below the measured edge of absorption, by our tests."], "caution": "Some of these results are doubtful; see the notes after them.", "values": {"net_doping_per_cm3": [1e+18, 1e+19, 1e+20, 1e+21], "seebeck_coefficient_microvolt_per_K": {"300 K": [605, 407, 217, 76], "600 K": [703, 505, 310, 137], "900 K": [757, 559, 362, 175]}, "seebeck_coefficient_with_scattering_by_density_of_states_microvolt_per_K": {"300 K": [551, 354, 166, 31], "600 K": [638, 439, 244, 71], "900 K": [690, 492, 295, 109]}, "seebeck_coefficient_by_axis_microvolt_per_K": {"best conducting": {"300 K": [608, 411, 221, 81], "600 K": [712, 514, 319, 147], "900 K": [768, 569, 372, 185]}, "second": {"300 K": [598, 401, 210, null], "600 K": [686, 488, 292, null], "900 K": [733, 535, 337, null]}, "third": {"300 K": [600, 402, 212, 63], "600 K": [686, 488, 292, 112], "900 K": [741, 543, 346, 161]}}, "conductivity_over_relaxation_time_1e18_per_ohm_m_s": {"300 K": [0.016, 0.16, 1.6, 14], "600 K": [0.014, 0.14, 1.4, 12], "900 K": [0.011, 0.11, 1.1, 10]}, "conductivity_over_relaxation_time_by_axis_1e18_per_ohm_m_s": {"best conducting": {"300 K": [0.03, 0.3, 3.0, 27], "600 K": [0.027, 0.27, 2.7, 25], "900 K": [0.024, 0.24, 2.3, 22]}, "second": {"300 K": [0.014, 0.14, 1.4, 11], "600 K": [0.012, 0.12, 1.1, null], "900 K": [0.0086, 0.086, 0.84, null]}, "third": {"300 K": [0.0033, 0.033, 0.32, 2.5], "600 K": [0.0027, 0.026, 0.26, 2.1], "900 K": [0.002, 0.02, 0.2, 1.6]}}, "fermi_level_below_the_valence_band_top_eV": {"300 K": [-0.12, -0.06, 0.01, 0.14], "600 K": [-0.29, -0.17, -0.05, 0.11], "900 K": [-0.5, -0.32, -0.14, 0.07]}, "conductivity_mass_in_electron_masses": {"300 K": [1.8, 1.8, 1.8, 2.1], "600 K": [2.0, 2.0, 2.1, 2.3], "900 K": [2.5, 2.5, 2.5, 2.8]}, "seebeck_mass_in_electron_masses": {"300 K": [2.4, 2.4, 2.4, 2.6], "600 K": [2.5, 2.5, 2.6, 2.7], "900 K": [2.6, 2.6, 2.6, 2.6]}, "highest_power_factor_over_relaxation_time_1e10_W_per_m_K2_s": {"300 K": 8.8, "600 K": 23, "900 K": 31}, "doping_at_that_power_factor_per_cm3": {"300 K": 4e+20, "600 K": 8e+20, "900 K": 1e+21}, "seebeck_coefficient_at_that_power_factor_microvolt_per_K": {"300 K": 126, "600 K": 149, "900 K": 175}, "gap_of_these_bands_eV": 3.76}, "structure": {"cell": {"a": 5.208, "b": 9.813, "c": 5.453, "beta": 98.59}, "sites": [["Ga", "4e", 0.3328, 0.187, 0.6557], ["Ti", "4e", 0.1673, 0.6167, 0.3273], ["O", "2a", 0, 0, 0], ["O", "4e", 0.0962, 0.2239, 0.3457], ["O", "4e", 0.3093, 0.001, 0.647], ["O", "4e", 0.431, 0.7172, 0.5244]], "relaxed_in": "r²SCAN", "starting_structure": "a calculated one from the Alexandria database"}, "ground_state": {"method": "r²SCAN", "program": "dft", "energy_above_hull_meV_per_atom": 97, "magnetic_order": "none"}, "notes_on_the_results": {"notes": ["The bands have a gap of 3.76 eV, against a gap of 3.76 eV without spin–orbit coupling.", "Within 0.3 eV of their top, the valence bands have maxima at Γ (one valley).", "The sums count the calculated bands' states within 1.2 eV of the band edges, with BoltzTraP2's limit on the Fermi function's argument (fd._FD_XMAX) set to 60. For the second set, our script finds the mean squared velocity at each energy in bins of 0.005 meV, on up to eight randomly shifted k-meshes.", "BoltzTraP2 interpolated the bands from 595 k-points that symmetry leaves distinct, and misses further points near the edges by about 1 meV. The crystal's lattice planes lie up to 9.8 Å apart, so each k-point near a band edge was put on a line of 12 across the zone, at right angles to those planes. As a check, the sums were repeated with lines of half as many, and with a Fourier series that is smoother from one line to the next, each time with other random shifts. That changes the given tables of Seebeck coefficients and conductivities by 5% or less, with a coefficient's size taken as at least 86 μV/K and at most 500. Any that it changes by over 5%, or doesn't give, is null, as is an axis's coefficient wherever its conductivity is. So is any mass or power factor that rests on one, or itself changes by over 10%, or whose best doping isn't settled.", "The highest power factor is sought among the dopings of 10¹⁷ to 10²¹ per cm³ that give the coefficient the carriers' own sign, and leave the Fermi level within 0.5 eV of the gap. At 900 K it is still rising at one of those limits."]}, "run_times": {"this_property": ["r²SCAN+SOC single point with band energies, 3 runs (22 atoms, 40 k-points): from 34 s (bands at 52 k-points) to 47 s (bands at 101 k-points) on 16 vCPUs, summing to 2.0 min.", "r²SCAN+SOC single point with band energies, 2 runs (22 atoms, 40 k-points, bands at 192 k-points): 65 s to 1.7 min each on 16 vCPUs (Intel Xeon).", "BoltzTraP2, band interpolation and Boltzmann transport, 3 runs (22 atoms, 20 bands): from 22 s to 27 s (both of those: 595 irreducible k-points) on 4 vCPUs (AMD EPYC), summing to 75 s.", "BoltzTraP2, band interpolation and search for valleys (22 atoms, 20 bands, 217 irreducible k-points): 2 s on 4 vCPUs (Intel Xeon).", "Together these used 82 vCPU-minutes."]}}